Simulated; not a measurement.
{"formula": "La4Y3", "space_group": "Immm", "property": "magnetic moments under pressure", "method": {"name": "r²SCAN, from cells of slightly less and more volume with the shape and atoms relaxed, at 0 K", "program": "dft", "known_error": "In our tests of r²SCAN on three strongly magnetic metals, the net moment's fall with pressure was within 12% of the measured one in two of them, but three times too small in YFe₂, and in 29 crystals whose d ln m/d ln V was 1 or more, another meta-GGA found no magnetic order in half, and typically differed by a factor of two in the rest."}, "notes": ["The remaining notes are on the crystal's structure and ground state.", "r²SCAN can give a metal moments that are too large, or that the real one lacks, and can choose the wrong order."], "caution": "Some of these results are doubtful; see the notes after them.", "values": {"log_moment_slope_with_log_volume": 1.97, "hydrostatic_bulk_modulus_GPa": 27.8}, "structure": {"cell": {"a": 3.726, "b": 5.295, "c": 25.927}, "sites": [["La", "4i", 0, 0, 0.2863], ["La", "4i", 0, 0, 0.4284], ["Y", "2a", 0, 0, 0], ["Y", "4i", 0, 0, 0.1428]], "relaxed_in": "r²SCAN", "starting_structure": "a calculated one from the Alexandria database"}, "ground_state": {"method": "r²SCAN", "program": "dft", "energy_above_hull_meV_per_atom": 32, "magnetic_order": "antiferromagnetic"}, "notes_on_the_results": {"notes": ["With 2% less and more volume (steps of 0.02 in ln V), and the shape and atoms relaxed, in the same magnetic order, the pressure changes by +0.57 and −0.55 GPa, which is a bulk modulus of 27.8 GPa. Each 1% of volume changes a by 0.34%, b by 0.33% and c by 0.33%.", "The integral of the spin density's size, which is 0.72 μB per atom, changes by −4.26% when squeezed and by +3.63% when stretched, so d ln m/d ln V is 1.97.", "Its elastic constants didn't settle whether the structure is mechanically stable, and these results are for it with its symmetry kept.", "The remaining notes are on the crystal's structure and ground state.", "In its magnetic order, a distortion strains the crystal by up to 0.9% and shifts atoms by up to 0.03 Å, which is averaged out in the structure that is given."]}, "run_times": {"this_property": ["r²SCAN relaxation in a fixed cell, 9 runs (14 atoms, 225 k-points, spin-polarised): from 55 s (1 step) to 3.1 min (3 steps) on 16 vCPUs (AMD EPYC), summing to 17 min."]}}